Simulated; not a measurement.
{"material": "GaN with Sc on 25% of the cation sites, as a (0001) film at +3% biaxial strain", "series": ["GaN with n Sc on cation sites, in a cell of 48 formula units, as a film at +3% strain: the number n changes", "GaN with 12 Sc on cation sites, in a cell of 48 formula units, as a film: the strain changes"], "method": "Plane-wave PAW DFT in our DFT code, with static nuclei, in a neutral periodic cell of 48 formula units, Ga36Sc12N48. Structures were searched with the learned potential PET-MAD, which also proposed the steps, and relaxed on r²SCAN+rVV10's forces at the k-point (¼, ¼, ¼). Values in r²SCAN, PBEsol and LDA are each relaxed again in that functional, on its own lattice, and HSE06's are single points on the r²SCAN+rVV10 structures. Energies, gaps and charges are taken on four k-points that include Γ, after a search for lower electronic states, which also tries spin in the main method, and in the others if the gap is narrow. A gap is between the last filled and the first empty level there, a defect's included. The smooth cutoff is centred at 570 eV, or 510 eV in HSE06. The film is a bulk cell with no surfaces, whose plane is held at this strain from the same composition's stress-free wurtzite phase (positive is tensile). Its height is free. The cations are in one fixed quasi-random arrangement. Coordinations are Hoppe's effective ones, with their weighted bond lengths. The dopants' and vacancies' sites aren't searched again in the reversed state, so it can differ in energy. Uniform reversal is a climbing elastic band on which the columns of atoms along c are held in step. The atoms are otherwise free. A barrier is its top over the starting state. That top wasn't tested for a second unstable direction, so a lower way may lie beside it. The polarisation is half the charge that a reversal moves along c, by Berry phases. Those phases, and the images' and the reversed state's energies, are at (¼, ¼, ¼). The steepest slope is the field along c at which the band's own path would run downhill throughout. Nothing is relaxed in a field, so it only estimates the intrinsic coercive field. Real films switch by nuclei and moving walls, at lower fields. The free path holds no atoms, and its barrier depends on the cell's size. It was searched with PET-MAD, on which its way between the saddles rests. The other methods have only the saddle that is highest in the main one.", "known_errors": ["The checks against measurements give mean differences, for r²SCAN+rVV10 unless another method is named. Our marks were set beforehand. A value's is in brackets, and changes between compositions or stresses have to be within 50% of their size, with 80% going the right way.", "The polarisation, against the remanent one of AlScN, AlBN, AlYN, AlGdN, GaScN and ZnMgO films: 7% off on 15 values (mark 10%); the changes are 37% off; 6 of 6 go the right way. This met our marks.", "The steepest slope of a uniform reversal's energy against its polarisation, in stress-free cells, against alloy films' coercive fields: 4.0 times as large on 9 values (mark 50%). This missed our marks. In clamped AlScN it's 6 times. Films switch by nuclei and moving walls.", "That slope's relative changes, against those of coercive fields: the changes are 39% off; 12 of 14 go the right way. This met our marks.", "Barriers have no measured values. Other dopants weren't checked, nor the effects of vacancies.", "VASP's r²SCAN+rVV10 differs by 1% on 6 barriers (of 228 meV per formula unit on average).", "In undoped crystals, on 24 barriers (of 409 meV per formula unit on average), the differences from the RPA are 3% for r²SCAN+rVV10, 4% for r²SCAN, 8% for PBEsol, 4% for LDA and 2% for HSE06.", "The free path is searched twice, the second time harder, and the lower sound one is kept. ", "Our DFT code warns that the Berry phases' mesh is coarse, but 2×2×4 k-points changed 7 polarisations by 0.2% at most.", "Another quasi-random arrangement of the dopants changed 12 uniform barriers by 4% on average, and 19 meV per formula unit at most."], "starting_state": {"r²SCAN+rVV10": {"a_A": 3.365, "c_A": 5.047, "c_over_a": 1.5, "mean_u": 0.3964, "least_and_most_buckling_of_a_column_A": [0.36, 0.58], "volume_per_cation_site_A3": 24.74, "by_element": {"Ga": {"coordination": 4.0, "bond_A": 1.979, "bader_charge_e": 1.64}, "Sc": {"coordination": 4.0, "bond_A": 2.107, "bader_charge_e": 1.91}, "N": {"coordination": 3.9, "bond_A": 2.004, "bader_charge_e": -1.71}}, "mean_stress_in_the_plane_GPa": 9.1}, "gap_eV": {"r²SCAN+rVV10": 2.36, "HSE06": 3.16}}, "uniform_reversal": {"by the layered hexagonal structure": {"motion": "Each buckled layer flattens, and buckles the other way.", "barrier_meV_per_formula_unit": {"r²SCAN+rVV10": 237.3, "r²SCAN": 245.3, "PBEsol": 219.6, "LDA": 224.3, "HSE06": 249.4}, "polarisation_uC_per_cm2": {"r²SCAN+rVV10": 106.5, "r²SCAN": 107.0, "PBEsol": 106.7, "LDA": 108.0}, "steepest_slope_as_a_field_there_and_back_MV_per_cm": {"r²SCAN+rVV10": [20.8, 20.6], "r²SCAN": [21.1, 21.0], "PBEsol": [19.2, 19.0], "LDA": [20.0, 19.9]}, "reversed_state's_energy_meV_per_formula_unit": {"r²SCAN+rVV10": 2.7, "r²SCAN": 2.6, "PBEsol": 2.3, "LDA": 2.6}, "r²SCAN+rVV10": {"anions'_mean_travel_against_the_cations_A": 1.048, "effective_charge_of_an_anion_over_that_travel_e": -3.14, "images": {"charge_switched_uC_per_cm2": [0.0, 7.6, 18.5, 34.5, 55.5, 80.3, 106.6, 132.3, 156.8, 178.0, 194.2, 205.3, 213.0], "energy_meV_per_formula_unit": [0.0, 11.2, 42.8, 93.2, 157.2, 214.6, 237.3, 215.7, 159.7, 95.8, 45.3, 13.8, 2.7], "largest_force_left_eV_per_A": 0.03}}, "top": {"r²SCAN+rVV10": {"a_A": 3.365, "c_A": 4.66, "c_over_a": 1.385, "mean_u": 0.5003, "least_and_most_buckling_of_a_column_A": [-0.01, 0.0], "volume_per_cation_site_A3": 22.85, "by_element": {"Ga": {"coordination": 3.5, "bond_A": 1.94, "bader_charge_e": 1.69}, "Sc": {"coordination": 4.5, "bond_A": 2.098, "bader_charge_e": 1.89}, "N": {"coordination": 3.7, "bond_A": 1.974, "bader_charge_e": -1.74}}, "mean_stress_in_the_plane_GPa": -5.7}, "gap_eV": {"r²SCAN+rVV10": 2.13, "HSE06": 2.9}}}}, "lowest_free_path_found": {"search": "PET-MAD relaxed 10 paths, towards 1 reversed state. The one that was kept, by its r²SCAN+rVV10 top, began as the route by the layered hexagonal structure, taken by single columns. It has 17 high summits in PET-MAD, of which r²SCAN+rVV10 refined 2.", "barrier_meV_per_formula_unit": {"r²SCAN+rVV10": 75.1, "r²SCAN": 72.7, "PBEsol": 70.4, "LDA": 73.6, "HSE06": 72.0}, "r²SCAN+rVV10": {"barrier_eV_per_cell": 3.6, "barrier_over_the_lowest_uniform_one": 0.32, "columns_at_the_top": {"under a fifth of the way": 7, "on their way": 1, "over four fifths of the way": 16}}, "top": {"r²SCAN+rVV10": {"a_A": 3.365, "c_A": 5.054, "c_over_a": 1.502, "mean_u": 0.5366, "least_and_most_buckling_of_a_column_A": [-0.58, 0.58], "volume_per_cation_site_A3": 24.78, "by_element": {"Ga": {"coordination": 3.9, "bond_A": 1.969, "bader_charge_e": 1.65}, "Sc": {"coordination": 4.1, "bond_A": 2.108, "bader_charge_e": 1.91}, "N": {"coordination": 3.9, "bond_A": 1.996, "bader_charge_e": -1.71}}, "mean_stress_in_the_plane_GPa": 6.8}, "gap_eV": {"r²SCAN+rVV10": 2.17, "HSE06": 2.97}}}, "changes": {"from": "GaN with Sc on 25% of the cation sites, as a (0001) film at 0% biaxial strain", "the barrier to uniform reversal by the layered hexagonal structure, in meV per formula unit": {"r²SCAN+rVV10": -147.8, "r²SCAN": -140.3, "PBEsol": -143.3, "LDA": -152.3, "HSE06": -142.7, "methods_agree_on_the_sign": "yes"}, "the barrier on the lowest free path found, in meV per formula unit": {"r²SCAN+rVV10": -22.0, "r²SCAN": -19.3, "PBEsol": -19.8, "LDA": -22.6, "HSE06": -18.1, "methods_agree_on_the_sign": "yes"}, "the polarisation that reverses by the layered hexagonal structure, in μC/cm²": {"r²SCAN+rVV10": -14.8, "r²SCAN": -14.1, "PBEsol": -14.8, "LDA": -15.6, "methods_agree_on_the_sign": "yes"}}, "r²SCAN+rVV10_structure_at_the_top_by_the_layered_hexagonal_structure": {"cell_A": [[10.095, 0.0, 0.0], [0.0, 11.657, 0.0], [0.0, 0.0, 9.321]], "fractional_positions": {"Ga": "0.9964 0.0063 0.9730; 0.1598 0.2540 0.9684; 0.0006 0.1646 0.2273; 0.1661 0.4131 0.2270; 0.9957 0.9997 0.4747; 0.1593 0.2494 0.4785; 0.9927 0.1691 0.7206; 0.1567 0.4187 0.7190; 0.9984 0.4978 0.9779; 0.0036 0.6695 0.2241; 0.1620 0.9205 0.2220; 0.9955 0.5006 0.4696; 0.1614 0.7514 0.4742; 0.9954 0.6663 0.7237; 0.1599 0.9185 0.7253; 0.3293 0.1699 0.2227; 0.4977 0.4096 0.2273; 0.5056 0.2465 0.4796; 0.3317 0.4979 0.9711; 0.5035 0.7436 0.9731; 0.5011 0.9208 0.2215; 0.5050 0.7514 0.4745; 0.5051 0.9153 0.7264; 0.8370 0.2525 0.9770; 0.6685 0.1618 0.2208; 0.6710 0.9984 0.4744; 0.8314 0.2479 0.4716; 0.6734 0.1642 0.7302; 0.8368 0.4179 0.7226; 0.6694 0.5031 0.9762; 0.8348 0.7477 0.9772; 0.8385 0.9181 0.2250; 0.6703 0.4989 0.4726; 0.8362 0.7511 0.4706; 0.6768 0.6706 0.7212; 0.8367 0.9163 0.7230", "Sc": "0.1576 0.7513 0.9724; 0.3301 0.9993 0.9739; 0.5035 0.2528 0.9763; 0.3335 0.9977 0.4733; 0.3282 0.1706 0.7238; 0.5084 0.4188 0.7229; 0.3336 0.6666 0.2241; 0.3294 0.4934 0.4736; 0.3337 0.6699 0.7215; 0.6734 0.9942 0.9741; 0.8342 0.4136 0.2259; 0.6686 0.6688 0.2272", "N": "0.9999 0.0027 0.2247; 0.1638 0.2483 0.2251; 0.9971 0.1640 0.4747; 0.1515 0.4114 0.4710; 0.9973 0.0044 0.7232; 0.1502 0.2565 0.7223; 0.9976 0.1702 0.9735; 0.1652 0.4186 0.9754; 0.0094 0.5059 0.2240; 0.1620 0.7575 0.2172; 0.0002 0.6651 0.4740; 0.1553 0.9134 0.4734; 0.9969 0.5027 0.7237; 0.1554 0.7545 0.7299; 0.9887 0.6585 0.9741; 0.1543 0.9244 0.9739; 0.3321 0.0035 0.2252; 0.4996 0.2445 0.2219; 0.3323 0.1761 0.4812; 0.5113 0.4103 0.4822; 0.3328 0.9915 0.7227; 0.5117 0.2441 0.7338; 0.3225 0.1740 0.9659; 0.5013 0.4270 0.9676; 0.3338 0.4880 0.2320; 0.4997 0.7608 0.2272; 0.3318 0.6744 0.4740; 0.5111 0.9145 0.4757; 0.3232 0.4947 0.7131; 0.5142 0.7516 0.7206; 0.3380 0.6616 0.9727; 0.4999 0.9046 0.9724; 0.6691 0.9975 0.2211; 0.8339 0.2395 0.2308; 0.6672 0.1624 0.4723; 0.8330 0.4153 0.4702; 0.6714 0.9994 0.7281; 0.8312 0.2532 0.7182; 0.6800 0.1686 0.9787; 0.8334 0.4159 0.9786; 0.6554 0.4935 0.2234; 0.8444 0.7555 0.2300; 0.6697 0.6647 0.4699; 0.8335 0.9164 0.4739; 0.6820 0.5089 0.7256; 0.8368 0.7535 0.7181; 0.6707 0.6673 0.9788; 0.8459 0.9089 0.9744"}}, "run_times": ["one route's r²SCAN+rVV10 relaxations and elastic bands in our DFT code, with starts and steps from PET-MAD (96 atoms): 1,088 s on 8 vCPUs (Intel Xeon).", "a search for paths with PET-MAD, and its r²SCAN+rVV10 saddles in our DFT code, 2 runs (96 atoms): 4,534 to 8,671 s each on 8 vCPUs (AMD EPYC, Intel Xeon).", "r²SCAN+rVV10 single points in our DFT code, with a search for lower electronic states and Bader charges (96 atoms): 1,549 s on 8 vCPUs (Intel Xeon).", "the phases, bands and saddle relaxed again in r²SCAN, in our DFT code, with steps from PET-MAD (96 atoms): 684 s on 8 vCPUs (Intel Xeon).", "r²SCAN single points in our DFT code, with a search for lower electronic states (96 atoms): 482 s on 8 vCPUs (Intel Xeon).", "the phases, bands and saddle relaxed again in PBEsol, in our DFT code, with steps from PET-MAD (96 atoms): 387 s on 8 vCPUs (Intel Xeon).", "PBEsol single points in our DFT code, with a search for lower electronic states (96 atoms): 88 s on 8 vCPUs (Intel Xeon).", "the phases, bands and saddle relaxed again in LDA, in our DFT code, with steps from PET-MAD (96 atoms): 635 s on 8 vCPUs (Intel Xeon).", "LDA single points in our DFT code, with a search for lower electronic states (96 atoms): 70 s on 8 vCPUs (AMD EPYC).", "HSE06 single points in our DFT code, with a search for lower electronic states (96 atoms): 895 s on 16 vCPUs (Intel Xeon).", "r²SCAN+rVV10 single points in our DFT code, with a search for lower electronic states and Berry phases (96 atoms): 835 s on 8 vCPUs (Intel Xeon).", "r²SCAN single points in our DFT code, with a search for lower electronic states and Berry phases (96 atoms): 582 s on 8 vCPUs (Intel Xeon).", "PBEsol single points in our DFT code, with a search for lower electronic states and Berry phases (96 atoms): 171 s on 8 vCPUs (Intel Xeon).", "LDA single points in our DFT code, with a search for lower electronic states and Berry phases (96 atoms): 142 s on 8 vCPUs (Intel Xeon)."]}